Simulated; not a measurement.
{"material": "amorphous Al₆₁Mg₂₃B₁₆ oxynitride with 47% N", "nominal_atomic_percent": {"Al": 28.75, "B": 7.54, "Mg": 10.84, "N": 24.85, "O": 28.02}, "how_its_cells_were_made": "The learned potential PET-MAD-S 1.6 cooled 6 melts of about 102 atoms (starting temperature 3300 to 3900 K) at 91 to 110 K/ps, with its pressure corrected to DFT's, to 45% of their starting temperature, and then to 300 K in a few ps. VASP, in r²SCAN+rVV10 without spin, then relaxed each glass's atoms and volume at 0 K. Springs kept the hot anions from pairing. So fast a quench leaves more disorder than a real glass has, and the composition may really crystallise or unmix.", "caution": "Some of these results are doubtful; see the notes after them.", "cell": "Number 5 of 6. One cell's values scatter about the glass's.", "atoms_in_the_cell": {"Al": 27, "B": 7, "Mg": 11, "N": 24, "O": 26}, "structure": {"method": "A learned potential's quench, last relaxed in r²SCAN+rVV10 by our DFT code.", "cubic_cell_side_angstrom": 10.449, "positions_angstrom": {"Al": [[4.66, 4.29, 9.83], [7.78, 7.9, 5.36], [10.36, 1.16, 9.94], [9.22, 1.23, 7.03], [9.27, 5.39, 4.63], [5.4, 6.42, 1.68], [5.71, 9.74, 9.55], [9.46, 3.03, 3.31], [2.58, 8.67, 6.64], [2.63, 5.91, 9.87], [8.26, 0.21, 4.02], [2.77, 9.03, 9.49], [8.55, 5.31, 0.78], [0.68, 3.96, 1.13], [4.37, 4.42, 4.57], [1.77, 1.12, 7.48], [5.25, 1.19, 3.91], [10.32, 9.32, 5.14], [2.36, 0.34, 4.57], [9.47, 7.43, 2.96], [0.22, 6.85, 10.26], [3.65, 4.49, 1.73], [4.56, 9.45, 1.66], [8.38, 2.21, 1.22], [7.73, 3.19, 8.93], [5.29, 1.77, 0.77], [0.05, 0.11, 2.36]], "B": [[6.21, 8.58, 3.4], [2.69, 3.68, 8.07], [5.61, 4.31, 7.44], [8.89, 4.08, 6.76], [7.92, 0.37, 9.31], [1.7, 4.3, 3.74], [5.44, 8.38, 7.01]], "Mg": [[1.33, 3.39, 5.82], [6.85, 3.01, 5.39], [2.6, 1.91, 1.63], [4.41, 0.83, 7.82], [1.66, 6.94, 4.78], [10.35, 6.93, 7.27], [8.26, 8.67, 7.96], [0.11, 3.83, 8.95], [6.58, 4.05, 2.71], [3.46, 5.88, 6.81], [9.01, 8.76, 0.33]], "N": [[7.03, 9.17, 4.22], [4.7, 0.69, 2.18], [6.05, 3.9, 8.66], [9.11, 1.34, 2.7], [8.44, 1.63, 9.91], [0.98, 5.18, 10.26], [2.57, 4.81, 4.82], [9.71, 9.21, 3.34], [2.6, 9.98, 7.96], [5.28, 4.62, 6.18], [8.27, 2.92, 7.07], [5.34, 8.05, 2.52], [9.34, 3.84, 1.66], [9.42, 6.96, 1.18], [4.27, 9.05, 10.42], [0.17, 1.48, 8.19], [3.42, 4.81, 8.56], [2.03, 4.01, 2.41], [1.74, 9.11, 5.07], [9.55, 5.17, 6.45], [4.05, 3.09, 0.65], [9.31, 8.27, 6.22], [4.13, 5.81, 0.5], [7.47, 9.6, 9.93]], "O": [[1.66, 1.49, 5.75], [5.23, 3.0, 4.01], [5.43, 9.52, 7.78], [4.06, 0.55, 5.01], [6.66, 7.78, 6.77], [1.66, 0.68, 2.91], [9.44, 0.51, 5.44], [0.38, 3.77, 4.19], [6.91, 1.27, 4.55], [1.88, 7.58, 9.85], [9.7, 7.66, 9.02], [4.24, 7.83, 6.6], [8.05, 0.25, 7.91], [0.13, 6.33, 3.83], [0.92, 2.33, 0.37], [1.44, 3.95, 7.59], [8.17, 3.95, 4.18], [6.71, 2.61, 1.4], [5.43, 1.05, 9.57], [0.01, 10.18, 0.57], [8.13, 6.67, 4.09], [1.83, 7.03, 6.8], [6.89, 5.54, 1.37], [3.12, 2.35, 7.95], [4.81, 5.22, 2.99], [8.71, 4.5, 9.57]]}}, "density": {"method": "The volume that VASP's r²SCAN+rVV10 gave after the learned potential's quench.", "known_error": "It was 4% from the measured density (root mean square) in 45 oxide glasses and dense films.", "g_per_cm3": 2.65}, "thermal_conductivity": {"method": "Calculated by the harmonic theory of Allen and Feldman, in r²SCAN+rVV10 without spin, by our plane-wave PAW DFT code. That relaxed the cell's atoms again at its volume, to 0.003 eV/Å, and found its force constants by perturbation theory, at 500 eV and Γ. They were interpolated to 4×4×4 wavevectors, with the long-ranged forces of the Born charges. A mode's diffusivity sums its couplings to the others by the heat flux, and we gave that sum's delta function a Gaussian's standard deviation of 1.6 meV, which is four spacings of the lower half of the modes. The modes have Bose–Einstein statistics, and the structure is frozen at every temperature. Anharmonicity, the long free paths of sound waves, any electrons' heat and a film's interfaces are left out.", "known_error": "It usually reads low, and it failed its check on films. For about 55 bulk oxide glasses at room temperature, it gave a median 0.8 of the measured value, and 0.65 to 1.1 for eight in ten. About a quarter of those were measured as diffusivities, which we multiplied by our own heat capacities. For 19 oxide and nitride films the median was 0.8 too, but that range was 0.5 to 1.6, and it predicted the changes between one laboratory's films no better than assuming none. In–Zn and In–Ga–Zn oxides read 0.45 to 0.75, and no oxide of Hf or Zr could be checked. Other temperatures are nearly unchecked, and the cold values can be much lower still, as Si₃N₄'s was at 100 K.", "at_300_k_w_per_m_k": 1.22, "along_x_y_and_z_at_300_k_w_per_m_k": [1.23, 1.19, 1.26], "by_temperature_w_per_m_k": {"100 K": 0.508, "150 K": 0.783, "200 K": 0.982, "250 K": 1.12, "300 K": 1.22, "400 K": 1.35, "500 K": 1.42, "600 K": 1.47}}, "dielectric_response": {"method": "Perturbation theory in r²SCAN+rVV10 by our DFT code, on a shifted 2×2×2 mesh, with the ions' part from the harmonic modes at Γ. One soft mode can dominate that part in a cell.", "known_error": "These weren't themselves checked against measurements. In 356 oxide cells both constants were a median 2% above those of a method in VASP, whose static constant erred by about 25% against measured oxides. That one was 1.6 to 1.8 times too high for five of nine films with much La or Zr, and only 0.4 to 0.6 of the four highest measured constants, those of Nb₂O₅, SrTa₂O₆, LaLuO₃ and a bismuth borate.", "electronic_dielectric_constant": 3.23, "static_dielectric_constant": 8.2, "mean_born_charges_e": {"Al": 2.51, "B": 1.82, "Mg": 2.01, "N": -2.18, "O": -1.93}}, "notes_on_the_results": {"caution": ["In this cell, as last relaxed in r²SCAN+rVV10 by our DFT code, boron has only two neighbours within 2 Å at 3 of 7 sites. The learned potential's fast quench often leaves such atoms, which a real glass needn't have. In r²SCAN+rVV10, cells with them typically have a harmonic mode at 1,800 to 2,100 cm⁻¹, which cells without them lack."]}, "run_times": ["r²SCAN+rVV10 relaxation, perturbation theory with a field and Allen–Feldman sums in our DFT code (95 atoms): 331 s on 16 vCPUs (AMD EPYC)."]}